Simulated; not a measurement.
{"series": "Guests making the same hops into vacancies of amorphous Ti₃₈B₂₅N₃₇, in which only the guest changes", "guest": "V", "host": "amorphous Ti₃₈B₂₅N₃₇", "what": "One V atom on a site of Ti, hopping into a vacancy of that site's element beside it. A real glass needn't diffuse by vacancies, which can close up, above all when it's warm.", "method": "Plane-wave PAW DFT in our DFT code, in neutral cells at the host's own lattice, with a Gaussian smearing of 0.1 eV and no vibrational terms. r²SCAN relaxed the atoms to about 0.025 eV/Å, and ran climbing-image elastic bands to 0.06, at the one k-point (¼, ¼, ¼) and without the program's default test that a top has only one unstable direction. Its energies are single points with a search for lower electronic states, on a shifted 2×2×2 mesh, with a smooth cutoff centred on 510 eV, and are extrapolated to no smearing. PBEsol and RPBE have the same structures, scaled to the host's volume in that functional, with no relaxation or search of their own, so a very low barrier can come out negative. They start from r²SCAN's state, or for a foreign guest from V to Ni afresh, with a moment on it.", "search": "The learned potential PET-MAD-S 1.6 tried 24 random vacancies, each with up to three of its nearest like atoms. 24 stayed open at both ends of a hop with a barrier, and each took its easiest such hop. r²SCAN ran 12 of them for the host's own atom, and these are among those that it confirmed. So they aren't a fair sample of all its sites, and probably favour that atom over a guest. A guest starts from that atom's band. The potential also relaxed three bowed paths for it, and r²SCAN ran the lowest that went another way, if that was about as low. Other neighbours' hops, and the vacancy's way back round the guest, weren't tried.", "definitions": "The substitution energy is that of exchanging a host atom for the guest, with both elements as reservoirs. It and the binding count from any lower state to which the host relaxed once its atom was put back (host_settled_by_eV). A vacancy's formation energy is against its own element too. The binding is positive where the guest makes the vacancy cheaper to form. The barrier is the path's top over its start. The activation over the host's own atom is the guest's barrier, less that atom's on the same hop and less the binding. An element's reference is its crystal, relaxed in each functional: body-centred cubic V; hexagonal close-packed Ti. A rate is (kT/h) exp(−barrier/kT), with that prefactor assumed, for a guest that is already at the start. It ignores the hop back, and so is no rate of diffusion. Neighbours lie within 0.45 Å of the sum of the two covalent radii. Charges and volumes are Bader's, and are null where the program warned of unstable basins at or beside the guest, and for Be, whose charges proved erratic. Moments are Hirshfeld's, and in a host that is otherwise no magnet a small one on the cell alone may be an artefact. atoms_near lists those within 3.6 Å of the guest, by their x, y and z from it in Å. band is at the one k-point, and gives each image's distance of the guest from its start in Å, and its energy in eV. Of the other bands, an unfinished one was usually stopped as too high, so its top is no saddle, and one to no well ends under 0.05 eV below its top. band's_warnings are the program's own codes. estimated_change_at_a_relaxed_volume_eV comes from the pressures and the bulk modulus, and isn't included in any value.", "lab_check": "This sort of host hasn't been checked. In metallic glasses, changes between guests in the main method's mean activation over the host's own atom missed those in measured activation energies of diffusion by 105% of their size.", "known_errors": "Sites differ, and one guest's barriers in one host scatter by a median 60% of their mean. A missed path leaves a barrier too high. Twice as many bowed paths from another seed moved 48 barriers by a mean of 0.000 eV (0.0% of their mean size). Going from the one k-point to the mesh moved 1309 barriers of voids and vacancies by a mean of 0.05 eV (5% of their mean size), and a 3×3×3 mesh then moved 16 voids' barriers by a mean of 0.02 eV (1% of their mean size). VASP's r²SCAN, on the same structures, differed from 23 barriers by a mean of 0.005 eV (0.5% of their mean size). The test of a top's order left 13 voids' barriers unchanged, 12 of them in metallic glasses. Three more, in trial cells of nitrides, gave no comparison, as the repeat found a lower start. No larger cell was tried.", "the_host": {"cells": "3 periodic cells with no surface, chosen from four or five for a low energy and no strong Bragg peak, though so small a cell can be partly ordered or demixed. Learned potentials quenched them from the melt (NEP89, under 1 GPa, at about 7 and 8 K/ps; PET-MAD-S 1.6 at about 300 K/ps), with springs to keep hot anions from pairing. The learned PET-MAD-S 1.6 annealed each briefly and kept whichever of 400 or more local disturbances, swaps of unlike atoms among them, lowered it, and r²SCAN relaxed it to about zero stress. Such a glass can still settle further, and a deposited film can be more porous, less pure or crystalline.", "atoms_in_a_cell": {"B": 30, "N": 45, "Ti": 45}, "in_r²SCAN_without_spin": {"density_g_cm3": 4.27, "one_cell's_rough_bulk_modulus_GPa": 180, "states_at_the_Fermi_level_per_eV_and_atom": 0.31, "mean_Bader_charges_e": {"B": 0.27, "N": -1.88, "Ti": 1.7}}}, "over_the_hops": {"on_Ti_sites": {"substitution_energy_eV": {"count": 4, "mean": {"r²SCAN": 0.95, "PBEsol": 1.0, "RPBE": 0.94}, "r²SCAN's_range": [0.75, 1.18], "r²SCAN's_standard_error": 0.09, "methods'_agreement_beyond_0.05_eV": {"on_each_member's_sign": {"agree": 4, "disagree": 0}, "on_each_pair's_order": {"agree": 6, "disagree": 0}}}, "binding_to_the_vacancy_eV": {"count": 4, "mean": {"r²SCAN": -0.22, "PBEsol": -0.28, "RPBE": -0.24}, "r²SCAN's_range": [-0.27, -0.13], "r²SCAN's_standard_error": 0.03, "methods'_agreement_beyond_0.05_eV": {"on_each_member's_sign": {"agree": 4, "disagree": 0}, "on_each_pair's_order": {"agree": 2, "disagree": 2, "too_close_to_tell": 2}}}, "barrier_eV": {"count": 4, "mean": {"r²SCAN": 1.11, "PBEsol": 1.36, "RPBE": 1.16}, "r²SCAN's_range": [0.46, 1.62], "r²SCAN's_standard_error": 0.24, "methods'_agreement_beyond_0.05_eV": {"on_each_member's_sign": {"agree": 4, "disagree": 0}, "on_each_pair's_order": {"agree": 5, "disagree": 0, "too_close_to_tell": 1}}}, "activation_over_the_host's_own_atom_eV": {"count": 4, "mean": {"r²SCAN": 0.13, "PBEsol": 0.39, "RPBE": 0.24}, "r²SCAN's_range": [-0.22, 0.42], "r²SCAN's_standard_error": 0.13, "methods'_agreement_beyond_0.05_eV": {"on_each_member's_sign": {"agree": 3, "disagree": 0, "too_close_to_tell": 1}, "on_each_pair's_order": {"agree": 4, "disagree": 0, "too_close_to_tell": 2}}}}}, "hops": [{"hop": 1, "cell": 1, "between_sites_of": "Ti", "barrier_eV": {"r²SCAN": 1.62, "PBEsol": 1.91, "RPBE": 1.6}, "end_over_start_eV": {"r²SCAN": 0.09, "PBEsol": 0.09, "RPBE": 0.19}, "substitution_energy_eV": {"r²SCAN": 0.9, "PBEsol": 0.79, "RPBE": 0.81}, "binding_to_the_vacancy_eV": {"r²SCAN": -0.13, "PBEsol": -0.24, "RPBE": -0.19}, "activation_over_the_host's_own_atom_eV": {"r²SCAN": 0.16, "PBEsol": 0.58, "RPBE": 0.29}, "barrier_of_the_host's_own_atom_eV": {"r²SCAN": 1.59, "PBEsol": 1.57, "RPBE": 1.51}, "vacancy's_formation_energy_with_no_guest_eV": {"PBEsol": 3.95, "RPBE": 3.15}, "log10_of_the_hop's_rate_per_s": {"100 °C": {"r²SCAN": -8.9, "PBEsol": -12.9, "RPBE": -8.7, "spread": 4.2}, "400 °C": {"r²SCAN": 1.0, "PBEsol": -1.1, "RPBE": 1.2, "spread": 2.3}}, "in_r²SCAN": {"with_no_vacancy": {"distance_from_the_site_Å": 0.1, "neighbours": {"B": {"count": 2, "shortest_Å": 2.28, "mean_Å": 2.29}, "N": {"count": 4, "shortest_Å": 2.02, "mean_Å": 2.12}, "Ti": {"count": 8, "shortest_Å": 2.68, "mean_Å": 2.95}}, "charge_e": 1.28, "volume_Å³": 10.1, "moment_μB": 0.1, "cell's_moment_μB": 0.5}, "at_the_start": {"neighbours": {"B": {"count": 2, "shortest_Å": 2.26, "mean_Å": 2.29}, "N": {"count": 4, "shortest_Å": 2.06, "mean_Å": 2.14}, "Ti": {"count": 7, "shortest_Å": 2.65, "mean_Å": 2.98}}, "charge_e": 1.36, "volume_Å³": 10.2, "moment_μB": 1.2, "cell's_moment_μB": 1.4, "moment's_size_in_each_method_μB": {"r²SCAN": 1.2, "PBEsol": 0.0, "RPBE": 0.7}, "atoms_near": "N -1.31 1.17 1.06; N -0.89 -1.55 1.02; N -0.75 1.61 -1.28; B 0.15 -0.93 -2.06; N 1.71 1.44 0.40; B 2.14 0.14 0.88; Ti 0.12 2.64 0.12; Ti -0.67 -2.66 -0.64; Ti -2.49 -0.38 1.39; Ti 2.17 -1.69 -1.02; Ti -1.81 0.37 -2.34; Ti 1.50 -1.47 2.39; Ti -2.55 2.27 -0.23; B 0.68 -2.43 -2.50"}, "at_the_top": {"neighbours": {"B": {"count": 2, "shortest_Å": 2.12, "mean_Å": 2.19}, "N": {"count": 3, "shortest_Å": 2.05, "mean_Å": 2.12}, "Ti": {"count": 6, "shortest_Å": 2.63, "mean_Å": 3.06}}, "charge_e": 1.32, "volume_Å³": 11.0, "moment_μB": 1.6, "cell's_moment_μB": 1.2, "moment's_size_in_each_method_μB": {"r²SCAN": 1.6, "PBEsol": 0.9, "RPBE": 1.3}, "atoms_near": "N -1.38 1.40 -0.60; N 1.06 1.23 1.26; B -0.70 -1.35 -1.47; N 1.87 -0.56 -1.09; B 1.51 -0.08 1.69; Ti 1.41 -2.20 -0.23; Ti -0.62 2.39 0.97; N -2.12 0.98 1.80; Ti -2.52 0.05 -1.54; B -0.77 -0.30 -2.94; Ti -1.43 -2.88 0.23; B -0.07 -2.81 -1.77; N -2.03 -1.96 1.78; N 0.13 0.78 -3.24; Ti 1.28 -1.03 -2.91; N 2.22 2.17 -1.73; Ti 2.30 2.70 0.18"}, "moving_most_across_the_top": "the guest", "at_the_end": {"neighbours": {"B": {"count": 2, "shortest_Å": 2.27, "mean_Å": 2.32}, "N": {"count": 5, "shortest_Å": 2.03, "mean_Å": 2.12}, "Ti": {"count": 8, "shortest_Å": 2.76, "mean_Å": 3.0}}, "charge_e": 1.58, "volume_Å³": 8.9, "moment_μB": 1.2, "cell's_moment_μB": 1.8, "moment's_size_in_each_method_μB": {"r²SCAN": 1.2, "PBEsol": 0.0, "RPBE": 0.8}}, "jump_Å": 2.56, "neighbours_left_behind": 7, "other_atoms_that_moved_over_1_Å": [], "band": [[0.0, 0.0], [0.2, 0.27], [0.6, 1.17], [1.1, 1.64], [1.6, 1.43], [2.0, 0.89], [2.4, 0.25], [2.6, 0.13]], "band's_warnings": ["neb_electronic_states"], "moved_with_spin": true, "rise_in_the_cell's_pressure_from_start_to_top_GPa": 1.1, "estimated_change_at_a_relaxed_volume_eV": {"barrier": 0.0}}}, {"hop": 2, "cell": 2, "between_sites_of": "Ti", "barrier_eV": {"r²SCAN": 1.15, "PBEsol": 1.5, "RPBE": 1.18}, "end_over_start_eV": {"r²SCAN": -0.26, "PBEsol": -0.03, "RPBE": -0.04}, "substitution_energy_eV": {"r²SCAN": 1.18, "PBEsol": 1.43, "RPBE": 1.26}, "binding_to_the_vacancy_eV": {"r²SCAN": -0.21, "PBEsol": -0.26, "RPBE": -0.19}, "activation_over_the_host's_own_atom_eV": {"r²SCAN": -0.22, "PBEsol": -0.03, "RPBE": -0.15}, "barrier_of_the_host's_own_atom_eV": {"r²SCAN": 1.58, "PBEsol": 1.79, "RPBE": 1.52}, "vacancy's_formation_energy_with_no_guest_eV": {"r²SCAN": 2.52, "PBEsol": 2.88, "RPBE": 2.03}, "log10_of_the_hop's_rate_per_s": {"100 °C": {"r²SCAN": -2.6, "PBEsol": -7.4, "RPBE": -3.1, "spread": 4.8}, "400 °C": {"r²SCAN": 4.5, "PBEsol": 1.9, "RPBE": 4.3, "spread": 2.6}}, "in_r²SCAN": {"with_no_vacancy": {"distance_from_the_site_Å": 0.1, "neighbours": {"B": {"count": 4, "shortest_Å": 2.19, "mean_Å": 2.39}, "N": {"count": 4, "shortest_Å": 2.04, "mean_Å": 2.13}, "Ti": {"count": 5, "shortest_Å": 3.02, "mean_Å": 3.12}}, "charge_e": 1.49, "volume_Å³": 9.8, "moment_μB": 1.6, "cell's_moment_μB": 1.2, "moment's_size_in_each_method_μB": {"r²SCAN": 1.6, "PBEsol": 0.7, "RPBE": 1.3}}, "at_the_start": {"neighbours": {"B": {"count": 4, "shortest_Å": 2.2, "mean_Å": 2.37}, "N": {"count": 4, "shortest_Å": 2.05, "mean_Å": 2.15}, "Ti": {"count": 5, "shortest_Å": 3.03, "mean_Å": 3.2}}, "charge_e": 1.54, "volume_Å³": 10.0, "moment_μB": 1.7, "cell's_moment_μB": 1.7, "moment's_size_in_each_method_μB": {"r²SCAN": 1.7, "PBEsol": 1.1, "RPBE": 1.4}, "atoms_near": "N -0.94 0.82 -1.63; N -0.48 -1.94 -0.50; N 1.88 -0.08 1.09; B 0.36 0.33 -2.15; B 1.89 1.12 0.25; N -1.23 0.35 1.93; B 1.79 0.69 -1.38; B 0.89 2.53 0.43; B -0.45 1.52 2.35; Ti -1.58 -1.37 -2.19; N -0.15 2.67 1.46; Ti 1.39 -1.92 -1.98; Ti 1.28 -0.60 2.86; Ti -2.19 -1.27 2.09; N 0.41 -0.70 -3.19; Ti 0.11 2.72 -2.07; B -0.37 -3.23 -1.22"}, "at_the_top": {"neighbours": {"B": {"count": 4, "shortest_Å": 2.34, "mean_Å": 2.57}, "N": {"count": 3, "shortest_Å": 1.92, "mean_Å": 1.99}, "Ti": {"count": 3, "shortest_Å": 3.05, "mean_Å": 3.32}}, "charge_e": 1.51, "volume_Å³": 12.6, "moment_μB": 2.1, "cell's_moment_μB": 2.4, "moment's_size_in_each_method_μB": {"r²SCAN": 2.1, "PBEsol": 1.9, "RPBE": 2.0}, "atoms_near": "N 0.13 -0.21 -1.90; N 0.80 1.39 1.22; N -0.36 -0.79 1.85; B 1.95 1.29 0.21; B 0.54 0.31 2.27; B 1.40 -0.88 -2.24; B 2.79 -0.26 0.02; Ti 1.21 1.54 -2.33; N -2.98 0.19 -0.67; N 2.11 2.41 -0.76; B 2.91 -0.54 -1.64; Ti -1.16 -2.52 1.95; N -0.40 2.93 -1.81; N 3.09 -1.30 0.93; N 0.56 -3.34 -0.86; Ti -0.41 2.53 2.39; N 1.75 0.11 3.08; B -2.43 1.60 2.10; B -3.00 -0.53 -1.90"}, "moving_most_across_the_top": "the guest", "at_the_end": {"neighbours": {"B": {"count": 2, "shortest_Å": 2.39, "mean_Å": 2.45}, "N": {"count": 5, "shortest_Å": 2.09, "mean_Å": 2.15}, "Ti": {"count": 6, "shortest_Å": 2.92, "mean_Å": 3.26}}, "charge_e": 1.66, "volume_Å³": 9.8, "moment_μB": 1.7, "cell's_moment_μB": 2.2, "moment's_size_in_each_method_μB": {"r²SCAN": 1.7, "PBEsol": 1.4, "RPBE": 1.6}}, "jump_Å": 2.84, "neighbours_left_behind": 9, "other_atoms_that_moved_over_1_Å": [], "band": [[0.0, 0.0], [0.5, 0.42], [1.0, 0.83], [1.6, 1.19], [2.2, 0.52], [2.7, 0.13], [2.8, -0.18]], "moved_with_spin": true, "rise_in_the_cell's_pressure_from_start_to_top_GPa": 0.57, "estimated_change_at_a_relaxed_volume_eV": {"barrier": -0.03}}}, {"hop": 3, "cell": 2, "between_sites_of": "Ti", "barrier_eV": {"r²SCAN": 0.46, "PBEsol": 0.49, "RPBE": 0.52}, "end_over_start_eV": {"r²SCAN": -0.43, "PBEsol": -0.83, "RPBE": -0.71}, "substitution_energy_eV": {"r²SCAN": 0.97, "PBEsol": 1.08, "RPBE": 1.0}, "binding_to_the_vacancy_eV": {"r²SCAN": -0.27, "PBEsol": -0.42, "RPBE": -0.35}, "activation_over_the_host's_own_atom_eV": {"r²SCAN": 0.17, "PBEsol": 0.41, "RPBE": 0.3}, "barrier_of_the_host's_own_atom_eV": {"r²SCAN": 0.56, "PBEsol": 0.5, "RPBE": 0.58}, "vacancy's_formation_energy_with_no_guest_eV": {"r²SCAN": 2.94, "PBEsol": 3.47, "RPBE": 2.65}, "log10_of_the_hop's_rate_per_s": {"100 °C": {"r²SCAN": 6.7, "PBEsol": 6.3, "RPBE": 5.8, "spread": 0.9}, "400 °C": {"r²SCAN": 9.7, "PBEsol": 9.5, "RPBE": 9.2, "spread": 0.5}}, "in_r²SCAN": {"with_no_vacancy": {"distance_from_the_site_Å": 0.1, "neighbours": {"B": {"count": 2, "shortest_Å": 2.17, "mean_Å": 2.25}, "N": {"count": 5, "shortest_Å": 2.03, "mean_Å": 2.15}, "Ti": {"count": 7, "shortest_Å": 2.71, "mean_Å": 2.97}}, "charge_e": 1.42, "volume_Å³": 9.1, "moment_μB": 1.2, "cell's_moment_μB": 0.2, "moment's_size_in_each_method_μB": {"r²SCAN": 1.3, "PBEsol": 0.0, "RPBE": 0.6}}, "at_the_start": {"neighbours": {"B": {"count": 3, "shortest_Å": 2.26, "mean_Å": 2.35}, "N": {"count": 5, "shortest_Å": 2.02, "mean_Å": 2.18}, "Ti": {"count": 6, "shortest_Å": 2.87, "mean_Å": 3.07}}, "charge_e": 1.48, "volume_Å³": 9.4, "moment_μB": 1.7, "cell's_moment_μB": 0.6, "moment's_size_in_each_method_μB": {"r²SCAN": 1.7, "PBEsol": 0.9, "RPBE": 1.3}, "atoms_near": "N -1.30 -1.39 0.66; N 1.08 0.10 1.77; N 0.77 1.89 -0.69; N 0.20 -0.28 -2.14; B -0.16 2.21 0.44; B -1.92 -0.22 1.27; B 2.22 -0.53 0.99; N 2.14 -1.28 -0.24; Ti -2.65 -0.65 -0.86; Ti 1.24 -1.87 -1.85; Ti 2.22 1.79 0.95; N -2.42 1.33 -1.34; Ti -2.44 1.81 0.61; Ti 1.62 1.28 -2.43; N -1.88 0.41 2.56; Ti -0.83 2.67 -1.81; N 0.17 -3.23 -1.15; N 0.57 3.10 1.38"}, "at_the_top": {"neighbours": {"B": {"count": 2, "shortest_Å": 2.39, "mean_Å": 2.44}, "N": {"count": 6, "shortest_Å": 1.96, "mean_Å": 2.24}, "Ti": {"count": 4, "shortest_Å": 2.65, "mean_Å": 3.05}}, "charge_e": 1.62, "volume_Å³": 9.6, "moment_μB": 1.6, "cell's_moment_μB": 2.3, "moment's_size_in_each_method_μB": {"r²SCAN": 1.6, "PBEsol": 1.1, "RPBE": 1.4}, "atoms_near": "N -1.59 -0.81 0.82; N 0.07 0.29 -2.05; N 2.01 -0.69 -0.13; N 0.90 0.62 1.84; B 2.11 0.06 1.12; B -2.06 0.43 1.35; N 0.57 2.42 -0.56; N 0.14 -2.36 -1.00; Ti 1.42 -1.07 -1.97; B -0.33 2.81 0.53; Ti -2.82 -0.03 -0.79; Ti 1.47 1.88 -2.29; Ti 2.05 2.39 1.05; N -2.58 1.95 -1.25; N -2.03 1.05 2.64; B 0.97 -3.38 -0.36"}, "moving_most_across_the_top": "the guest", "at_the_end": {"neighbours": {"B": {"count": 4, "shortest_Å": 2.26, "mean_Å": 2.3}, "N": {"count": 4, "shortest_Å": 1.95, "mean_Å": 2.08}, "Ti": {"count": 6, "shortest_Å": 2.81, "mean_Å": 3.05}}, "charge_e": 1.59, "volume_Å³": 8.7, "moment_μB": 0.8, "cell's_moment_μB": 0.2, "moment's_size_in_each_method_μB": {"r²SCAN": 0.8, "PBEsol": 0.0, "RPBE": 0.0}}, "jump_Å": 2.71, "neighbours_left_behind": 11, "other_atoms_that_moved_over_1_Å": [], "band": [[0.0, 0.0], [0.2, 0.18], [0.6, 0.48], [1.1, 0.2], [1.6, 0.45], [2.1, -0.06], [2.4, -0.3], [2.7, -0.4]], "band's_warnings": ["neb_electronic_states"], "moved_with_spin": true, "rise_in_the_cell's_pressure_from_start_to_top_GPa": -0.21, "estimated_change_at_a_relaxed_volume_eV": {"barrier": -0.01}}}, {"hop": 4, "cell": 3, "between_sites_of": "Ti", "barrier_eV": {"r²SCAN": 1.21, "PBEsol": 1.54, "RPBE": 1.33}, "end_over_start_eV": {"r²SCAN": -0.28, "PBEsol": -0.05, "RPBE": -0.12}, "substitution_energy_eV": {"r²SCAN": 0.75, "PBEsol": 0.71, "RPBE": 0.69}, "binding_to_the_vacancy_eV": {"r²SCAN": -0.27, "PBEsol": -0.18, "RPBE": -0.21}, "activation_over_the_host's_own_atom_eV": {"r²SCAN": 0.42, "PBEsol": 0.61, "RPBE": 0.5}, "barrier_of_the_host's_own_atom_eV": {"r²SCAN": 1.06, "PBEsol": 1.11, "RPBE": 1.04}, "vacancy's_formation_energy_with_no_guest_eV": {"PBEsol": 3.96, "RPBE": 3.14}, "log10_of_the_hop's_rate_per_s": {"100 °C": {"r²SCAN": -3.4, "PBEsol": -7.9, "RPBE": -5.1, "spread": 4.5}, "400 °C": {"r²SCAN": 4.1, "PBEsol": 1.6, "RPBE": 3.2, "spread": 2.5}}, "in_r²SCAN": {"with_no_vacancy": {"distance_from_the_site_Å": 0.0, "neighbours": {"B": {"count": 3, "shortest_Å": 2.33, "mean_Å": 2.4}, "N": {"count": 4, "shortest_Å": 1.92, "mean_Å": 2.01}, "Ti": {"count": 6, "shortest_Å": 2.62, "mean_Å": 2.86}}, "charge_e": 1.35, "volume_Å³": 9.1, "moment_μB": 0.3, "cell's_moment_μB": 1.0, "moment's_size_in_each_method_μB": {"r²SCAN": 0.3, "PBEsol": 0.0, "RPBE": 0.0}}, "at_the_start": {"neighbours": {"B": {"count": 3, "shortest_Å": 2.31, "mean_Å": 2.44}, "N": {"count": 4, "shortest_Å": 1.88, "mean_Å": 1.98}, "Ti": {"count": 5, "shortest_Å": 2.77, "mean_Å": 2.9}}, "charge_e": 1.51, "volume_Å³": 9.0, "moment_μB": 0.0, "atoms_near": "N -0.78 -0.14 -1.70; N -1.58 0.19 1.06; N 1.49 1.34 -0.43; N 1.54 -1.32 -0.39; B -1.23 -1.07 1.64; B 0.35 2.27 -0.60; B 1.29 -0.06 2.30; Ti 0.51 -2.62 0.75; Ti 0.92 -1.26 -2.32; Ti -1.55 2.13 1.00; Ti 2.93 0.02 -0.07; Ti 1.83 2.25 1.33; B -1.43 -0.78 -2.84; N 0.21 2.55 -2.05; N 0.05 3.23 0.54; N 2.66 0.43 1.98"}, "at_the_top": {"neighbours": {"B": {"count": 1, "shortest_Å": 2.12, "mean_Å": 2.12}, "N": {"count": 5, "shortest_Å": 1.93, "mean_Å": 2.21}, "Ti": {"count": 6, "shortest_Å": 2.73, "mean_Å": 3.16}}, "charge_e": 1.58, "volume_Å³": 9.8, "moment_μB": 1.3, "cell's_moment_μB": 1.1, "moment's_size_in_each_method_μB": {"r²SCAN": 1.3, "PBEsol": 0.6, "RPBE": 1.0}, "atoms_near": "N -0.54 0.58 -1.77; N 1.80 -0.69 -0.42; N -1.20 1.08 1.23; B -1.18 -0.25 1.74; N -0.53 -2.36 -0.30; N 1.71 2.01 -0.44; Ti 1.25 -0.42 -2.40; Ti 1.31 -2.31 0.96; B 0.47 -2.76 -1.31; B 1.76 0.40 2.55; B -1.14 -0.05 -2.91; B 0.73 3.03 -0.69; Ti -1.75 -2.38 1.23; Ti 3.16 0.73 -0.05; Ti -1.35 2.94 0.99; N 0.42 -2.28 -2.68; Ti 0.23 -1.25 3.32"}, "moving_most_across_the_top": "the guest", "at_the_end": {"neighbours": {"B": {"count": 3, "shortest_Å": 2.33, "mean_Å": 2.58}, "N": {"count": 5, "shortest_Å": 2.14, "mean_Å": 2.16}, "Ti": {"count": 7, "shortest_Å": 2.81, "mean_Å": 3.02}}, "charge_e": 1.49, "volume_Å³": 9.4, "moment_μB": 1.4, "cell's_moment_μB": 1.0, "moment's_size_in_each_method_μB": {"r²SCAN": 1.4, "PBEsol": 0.0, "RPBE": 0.9}}, "jump_Å": 2.7, "neighbours_left_behind": 8, "other_atoms_that_moved_over_1_Å": [], "band": [[0.0, 0.0], [0.1, 0.11], [0.3, 0.51], [0.8, 1.19], [1.2, 1.1], [1.4, 0.97], [1.9, 0.93], [2.5, 0.05], [2.7, -0.25]], "band's_warnings": ["neb_electronic_states"], "moved_with_spin": true, "rise_in_the_cell's_pressure_from_start_to_top_GPa": 0.01, "estimated_change_at_a_relaxed_volume_eV": {"barrier": 0.0}}}], "run_times": ["r²SCAN relaxations and elastic bands in our DFT code, for a hop into a vacancy, 4 runs (119 atoms): 24 to 37 s each on one H200.", "searches for lower electronic states, and single points in r²SCAN, PBEsol and RPBE, in our DFT code, 6 runs (119 to 120 atoms): 26 to 88 s each on one H200.", "a search for paths on the learned potential PET-MAD-S 1.6, 4 runs (119 atoms): 454 to 671 s each on 4 vCPUs (AMD EPYC, Intel Xeon).", "r²SCAN relaxations and elastic bands in our DFT code, for a hop into a vacancy, 4 runs (119 atoms): 52 to 102 s each on one H100.", "searches for lower electronic states, and single points in r²SCAN, PBEsol and RPBE, in our DFT code, 9 runs (119 to 120 atoms): 26 to 74 s each on one H100.", "r²SCAN relaxations in our DFT code, of a guest on the host's site, 4 runs (120 atoms): 221 to 561 s each on 8 vCPUs (AMD EPYC 9755, Intel Xeon).", "r²SCAN relaxation of an element's crystal in our DFT code, 2 runs (1 to 2 atoms): 10 to 12 s each on 8 vCPUs (AMD EPYC).", "PBEsol relaxation of an element's crystal in our DFT code, 2 runs (1 to 2 atoms): 8 s each on 8 vCPUs (AMD EPYC).", "RPBE relaxation of an element's crystal in our DFT code, 2 runs (1 to 2 atoms): 8 s each on 8 vCPUs (AMD EPYC)."]}